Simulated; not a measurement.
{"material": "amorphous Si₆₄Zr₁₇Ca₁₀Al₉ oxynitride with 28% N", "nominal_atomic_percent": {"Al": 3.43, "Ca": 3.81, "N": 17.34, "O": 44.59, "Si": 24.36, "Zr": 6.47}, "how_its_cells_were_made": "The learned potential PET-MAD-S 1.6 cooled 6 melts of about 101 atoms (starting temperature 3400 to 4300 K) at 74 to 95 K/ps, with its pressure corrected to DFT's, to 45% of their starting temperature, and then to 300 K in a few ps. VASP, in r²SCAN+rVV10 without spin, then relaxed each glass's atoms and volume at 0 K. Springs kept the hot anions from pairing. So fast a quench leaves more disorder than a real glass has, and the composition may really crystallise or unmix.", "cell": "Number 4 of 6. One cell's values scatter about the glass's.", "atoms_in_the_cell": {"Al": 4, "Ca": 3, "N": 18, "O": 46, "Si": 25, "Zr": 7}, "structure": {"method": "A learned potential's quench, last relaxed in r²SCAN+rVV10 by our DFT code.", "cubic_cell_side_angstrom": 11.132, "positions_angstrom": {"Al": [[0.12, 5.18, 8.18], [10.74, 7.8, 0.99], [5.0, 7.51, 6.86], [9.69, 9.87, 5.18]], "Ca": [[0.65, 10.4, 10.19], [9.13, 1.55, 6.91], [4.49, 9.68, 9.41]], "N": [[7.86, 3.34, 3.19], [4.25, 3.41, 7.14], [1.52, 7.4, 6.27], [2.25, 10.07, 6.73], [2.66, 1.48, 5.76], [6.52, 10.81, 10.24], [3.8, 0.36, 3.63], [0.02, 6.01, 1.67], [9.68, 8.72, 2.17], [1.88, 4.26, 5.8], [3.11, 1.6, 1.16], [1.17, 2.15, 10.51], [1.95, 5.55, 8.16], [5.31, 8.81, 5.46], [10.49, 3.56, 8.83], [6.11, 5.62, 7.18], [3.94, 6.06, 6.02], [3.55, 8.01, 8.06]], "O": [[11.09, 9.02, 4.53], [1.08, 6.68, 3.92], [9.25, 8.84, 8.26], [5.59, 1.11, 8.19], [3.86, 2.43, 9.73], [8.18, 6.41, 1.7], [10.33, 6.45, 8.89], [7.29, 8.12, 3.54], [8.09, 1.62, 9.0], [7.58, 10.56, 7.68], [8.08, 9.28, 5.69], [3.14, 8.33, 10.68], [10.41, 8.46, 10.55], [2.5, 8.88, 4.1], [3.53, 9.86, 1.53], [7.97, 0.82, 1.37], [11.11, 0.87, 8.53], [7.64, 4.24, 0.11], [6.66, 10.66, 3.96], [2.55, 4.47, 1.48], [8.3, 7.15, 6.76], [1.79, 2.4, 7.89], [10.95, 2.42, 5.83], [7.94, 5.18, 8.66], [2.68, 7.08, 1.78], [9.49, 6.58, 3.83], [10.89, 0.45, 0.97], [10.89, 4.4, 3.97], [6.14, 3.51, 9.02], [2.82, 0.01, 10.03], [10.31, 10.89, 6.36], [7.53, 1.99, 5.31], [5.13, 5.87, 9.73], [1.12, 0.45, 3.77], [9.79, 2.9, 0.39], [6.34, 8.34, 7.91], [2.68, 2.81, 3.5], [1.07, 9.02, 1.24], [1.63, 6.08, 10.75], [0.79, 8.68, 8.56], [0.69, 2.73, 1.93], [8.17, 4.46, 5.92], [10.65, 5.05, 6.52], [5.49, 0.41, 1.55], [5.79, 4.09, 4.95], [9.43, 11.04, 3.81]], "Si": [[6.72, 9.17, 4.64], [2.32, 5.83, 6.5], [10.92, 5.92, 3.39], [4.9, 2.57, 8.49], [4.96, 4.75, 6.2], [0.18, 3.98, 5.52], [2.68, 2.97, 6.57], [3.91, 0.26, 1.97], [1.28, 8.04, 4.74], [2.31, 2.95, 1.96], [6.22, 5.14, 8.83], [6.98, 0.4, 8.8], [6.73, 0.27, 0.58], [8.62, 7.54, 2.78], [2.49, 1.32, 4.12], [7.84, 5.66, 6.97], [2.68, 8.55, 1.07], [0.02, 2.04, 0.66], [2.81, 1.51, 10.58], [2.04, 8.54, 7.44], [0.52, 2.36, 8.95], [7.33, 3.56, 4.8], [1.72, 5.85, 1.2], [7.84, 8.78, 7.4], [10.43, 8.01, 8.99]], "Zr": [[3.16, 6.5, 9.5], [11.01, 10.32, 2.61], [8.66, 3.39, 9.76], [8.68, 4.47, 1.7], [3.69, 10.06, 5.16], [0.97, 0.57, 6.67], [7.8, 1.05, 3.45]]}}, "density": {"method": "The volume that VASP's r²SCAN+rVV10 gave after the learned potential's quench.", "known_error": "It was 4% from the measured density (root mean square) in 45 oxide glasses and dense films.", "g_per_cm3": 3.08}, "thermal_conductivity": {"method": "Calculated by the harmonic theory of Allen and Feldman, in r²SCAN+rVV10 without spin, by our plane-wave PAW DFT code. That relaxed the cell's atoms again at its volume, to 0.003 eV/Å, and found its force constants by perturbation theory, at 500 eV and Γ. They were interpolated to 4×4×4 wavevectors, with the long-ranged forces of the Born charges. A mode's diffusivity sums its couplings to the others by the heat flux, and we gave that sum's delta function a Gaussian's standard deviation of 1.4 meV, which is four spacings of the lower half of the modes. The modes have Bose–Einstein statistics, and the structure is frozen at every temperature. Anharmonicity, the long free paths of sound waves, any electrons' heat and a film's interfaces are left out.", "known_error": "It usually reads low, and it failed its check on films. For about 55 bulk oxide glasses at room temperature, it gave a median 0.8 of the measured value, and 0.65 to 1.1 for eight in ten. About a quarter of those were measured as diffusivities, which we multiplied by our own heat capacities. For 19 oxide and nitride films the median was 0.8 too, but that range was 0.5 to 1.6, and it predicted the changes between one laboratory's films no better than assuming none. In–Zn and In–Ga–Zn oxides read 0.45 to 0.75, and no oxide of Hf or Zr could be checked. Other temperatures are nearly unchecked, and the cold values can be much lower still, as Si₃N₄'s was at 100 K.", "at_300_k_w_per_m_k": 0.82, "along_x_y_and_z_at_300_k_w_per_m_k": [0.74, 0.906, 0.816], "by_temperature_w_per_m_k": {"100 K": 0.395, "150 K": 0.557, "200 K": 0.672, "250 K": 0.756, "300 K": 0.82, "400 K": 0.908, "500 K": 0.962, "600 K": 0.997}}, "dielectric_response": {"method": "Perturbation theory in r²SCAN+rVV10 by our DFT code, on a shifted 2×2×2 mesh, with the ions' part from the harmonic modes at Γ. One soft mode can dominate that part in a cell.", "known_error": "These weren't themselves checked against measurements. In 356 oxide cells both constants were a median 2% above those of a method in VASP, whose static constant erred by about 25% against measured oxides. That one was 1.6 to 1.8 times too high for five of nine films with much La or Zr, and only 0.4 to 0.6 of the four highest measured constants, those of Nb₂O₅, SrTa₂O₆, LaLuO₃ and a bismuth borate.", "electronic_dielectric_constant": 3.17, "static_dielectric_constant": 8.29, "mean_born_charges_e": {"Al": 2.73, "Ca": 2.38, "N": -2.32, "O": -1.94, "Si": 3.27, "Zr": 4.43}}, "run_times": ["r²SCAN+rVV10 relaxation, perturbation theory with a field and Allen–Feldman sums in our DFT code (103 atoms): 466 s on 16 vCPUs (AMD EPYC)."]}